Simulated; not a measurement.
{"formula": "La3Sn5", "space_group": "Cmcm", "property": "optical response and colour of a metal", "method": {"name": "r²SCAN", "program": "dft", "known_error": "In our tests on 21 metals, its reflectance near 633 nm missed the measured one by 4 percentage points in the median, but by 19 to 28 in copper, TiN and AuAl₂, and in an earlier test by 38 in VN."}, "notes": ["The spectrum is that of independent particles, without local fields or spin–orbit coupling. The free electrons' damping isn't calculated, but taken as 0.1 eV. The transitions between bands are smeared by 0.1 eV, and their lifetimes, which would smooth peaks and dips, are left out.", "A reflectance is a flat surface's at normal incidence, and the colour is that of its mirror reflection in daylight. They and ε are means over polarisations. The film is free-standing and has that mean ε, and the sunlight is AM1.5G. The sphere is far smaller than the wavelength, and a value for a range is a mean over photon energy.", "r²SCAN misplaces the f levels of La, so the transitions from or to them are unreliable.", "The lowest plasmon is taken as the first energy at which ε₁ rises through zero with an ε₂ under 2, or under 5 if that zero is sharp. The strongest peak of energy loss can lie far higher. Over 8 eV ε₁ often grazes zero, so the plasmon can be many eV wide, and another zero could have counted. Its energy hasn't been tested against measurement.", "The remaining notes are on the crystal's structure and ground state.", "A real form can lie above another if it is made at high pressure or temperature. DFT can also misrank two forms, as r²SCAN puts rutile above anatase, and hcp Co above bcc."], "caution": "The crystal's structure or ground state is in some doubt; see the notes after the results.", "values": {"unscreened_plasma_energy_of_free_electrons_eV": 2.45, "least_unscreened_plasma_energy_over_polarisations_eV": 2.21, "polarisation_of_plasmon_and_onset": "along c", "lowest_plasmon_eV": 12.97, "interband_onset_eV": null, "reflectance_percent": {"450 nm": 52, "550 nm": 55, "633 nm": 56, "650 nm": 55}, "permittivity_at_633_nm": {"ε1": 2.7, "ε2": 25}, "interband_ε2": {"0.5 eV": 52, "0.75 eV": 37, "1 eV": 33, "1.25 eV": 31, "1.5 eV": 25, "2 eV": 25, "3 eV": 17, "5 eV": 8.5}, "colour_CIELAB": {"L*": 79, "a*": 0, "b*": 2, "C*": 2}, "sunlight_absorbed_by_an_opaque_piece_percent": 44, "daylight_through_a_10_nm_film_percent": 20, "width_of_hyperbolic_range_eV": 0.0, "absorption_of_a_small_sphere_in_water_um2_per_um3": {"400 to 700 nm": 13, "700 to 1350 nm": 4.9}, "mean_interband_ε2_from_800_to_2500_nm": 34}, "structure": {"cell": {"a": 10.471, "b": 8.401, "c": 10.693}, "sites": [["La", "4c", 0, 0.1403, 0.25], ["La", "8e", 0.2983, 0, 0], ["Sn", "4c", 0, 0.5314, 0.25], ["Sn", "8f", 0, 0.1803, 0.5496], ["Sn", "8g", 0.2073, 0.7851, 0.25]], "relaxed_in": "r²SCAN", "starting_structure": "a calculated one from the Materials Project"}, "ground_state": {"method": "r²SCAN", "program": "dft", "energy_above_hull_meV_per_atom": 7, "magnetic_order": "none"}, "notes_on_the_results": {"notes": ["The free electrons' plasma energy is 2.45 eV (2.3 along a, 2.2 along b and 2.8 along c). The plasmon is given for light polarised along c, where the crystal conducts best. That polarisation's ε₁ first rises through zero at 0.91 eV, but with an ε₂ of 30 that is too damped to count as a plasmon. The lowest zero that is sharp, or has little loss, is the plasmon at 12.97 eV.", "For light polarised along c, the ε₂ of the transitions between bands is already over 1 at 0.3 eV, the lowest energy that is looked at, so no onset is given. A clear window, in which it stays under 1 just above the plasmon, is looked for only where the plasmon lies under 5 eV.", "At 633 nm, depending on the polarisation, it reflects 56% along a, 59% along b and 52% along c, a contrast of 6 points by the unrounded values.", "The absorption of a small sphere of it in water has no strong, clear peak between 0.5 and 5 eV, but rises to 63 μm² per μm³ by 5 eV. The sphere's plasmon needs ε₁ near −3.5 and a small ε₂.", "From 2.00 eV to 2.99 eV, ε₁ is negative for one polarisation and positive for another, and that is the widest of several such stretches. But to count as hyperbolic it has to be larger in size than ε₂ in both, and no such range is 0.05 eV wide. Within that stretch it comes nearest at 2.76 eV, where ε is −1.0 + 17i along a, −4.3 + 15i along b and 3.5 + 18i along c.", "The remaining notes are on the crystal's structure and ground state.", "The crystal lies 7 meV per atom above another structure of this formula, one built by analogy with a form of La₃Ge₅, in space group Fdd2."]}, "run_times": {"this_property": ["r²SCAN single point with independent-particle optics (16 atoms, 144 k-points, 199 empty bands): 62 min on 16 vCPUs (AMD EPYC)."]}}